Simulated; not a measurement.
{"formula": "LaYNpO6", "space_group": "P-31c", "property": "relaxed structure and formation energy", "method": {"name": "r²SCAN", "program": "dft", "known_error": "On compounds of Pa to Cm in our tests, with or without rVV10, it missed over 50 measured formation enthalpies by 0.07 to 0.08 eV per atom and 147 volumes by 2.2% on average."}, "notes": ["A learned potential took the relaxation's first steps, and DFT finished it. No distortion of lower symmetry was looked for, except any that an order of spins or orbitals brings, so the crystal may be unstable against one.", "The values with spin–orbit coupling rest on a further run, with no atom moved and the spins started along c. All the others leave it out. With Pa to Cm we haven't tested the coupling's effect on the formation energy against measurement, and it can differ much between functionals and between programs.", "The hull is built from a list of measured and predicted phases of these elements, in the same method. Most of those were relaxed by a learned potential and then loosely by DFT, which in a few left the potential's cell as it was.", "In our tests the cohesive energies of 22 transition metals missed by 0.4 eV per atom on average, and a compound carries its elements' errors in proportion.", "In our tests the cohesive energies of Th to Cm missed by up to 1 eV per atom.", "Our list of phases has no other structure of this formula, so none was compared.", "A partly filled 5f shell has several states in r²SCAN, and a calculation can end in one that is up to 0.1 eV per atom above the lowest, with another gap and another ranking of the magnetic orders.", "The moments on neptunium are the spins alone, without the orbital moment, which opposes the spin and is usually as large or larger. The real moments on neptunium, and their order, may be quite different, or they may vanish.", "Neptunium has no stable isotope, so this crystal is radioactive.", "With spin–orbit coupling a gap in r²SCAN is usually too narrow, so it needn't be nearer the real one than the gap without.", "r²SCAN can choose the wrong magnetic order, or give one to a crystal that really has none."], "caution": "Some of these results are doubtful; see the notes after them.", "structure": {"cell": {"a": 5.782, "c": 9.844}, "sites": [["La", "2b", 0, 0, 0], ["Y", "2c", "1/3", "2/3", 0.25], ["Np", "2d", "2/3", "1/3", 0.25], ["O", "12i", 0.0253, 0.3687, 0.6384]], "relaxed_in": "r²SCAN", "before_relaxation": {"source": "a calculated one from the Alexandria database", "space_group": "P-31c", "cell": {"a": 5.809, "c": 9.927}, "sites": [["La", "2b", 0, 0, 0], ["Y", "2c", "1/3", "2/3", 0.25], ["Np", "2d", "2/3", "1/3", 0.25], ["O", "12i", 0.0261, 0.3676, 0.6382]]}}, "values": {"formation_energy_eV_per_atom": -3.492, "energy_above_hull_meV_per_atom": 50, "cohesive_energy_eV_per_atom": 6.76, "band_gap_eV": 2.19, "gap_is_direct": false, "least_direct_gap_eV": 2.2, "density_g_per_cm3": 6.54, "volume_Å3_per_atom": 15.83, "magnetic_order": "ferromagnetic", "kind_of_order_is_decided_in_this_method": false, "net_moment_μB_per_formula_unit": 1.0, "formation_energy_with_spin_orbit_eV_per_atom": -3.525, "band_gap_with_spin_orbit_eV": 1.85, "dimensions_of_bonding": 3, "is_polar": false, "nearest_neighbours_Å": {"Np–O": 2.07, "Y–O": 2.26, "La–O": 2.47}, "neighbours": {"La": "6 O at 2.47 Å [LaO₆ octahedron]", "Y": "6 O at 2.26 Å [YO₆ octahedron, angles 75 to 98°]", "Np": "6 O at 2.07 Å [NpO₆ octahedron, angles 84 to 94°]", "O": "1 Np at 2.07 Å, 1 Y at 2.26 Å and 1 La at 2.47 Å"}, "shortest_distances_of_other_pairs_Å": {"Y–Np": 3.34}, "lowest_mixture_of_other_formulas": [{"formula": "La2NpO6", "space_group": "Cc", "share_of_atoms": 0.5, "formation_energy_eV_per_atom": -3.532, "structure_is_by_analogy": true}, {"formula": "Y2NpO6", "space_group": "P4_2/mnm", "share_of_atoms": 0.5, "formation_energy_eV_per_atom": -3.552, "structure_is_from": "Alexandria"}], "energy_above_that_mixture_meV_per_atom": 50}, "notes_on_the_results": {"notes": ["The lowest orders that were compared lie within 1 meV per magnetic atom of each other, so in this method the crystal would order only below about 10 K, if at all, unless other pairs of spins couple more strongly.", "Through its 6 O, La shares corners with 6 Y and 6 Np. Through its 6 O, Y shares edges with 3 Np, and corners with 6 La. Through its 6 O, Np shares edges with 3 Y, and corners with 6 La.", "The formation energy is relative to double hcp La, hcp Y (ferromagnetic in r²SCAN, unlike the real metal; the moments lower that metal by about 40 meV per Y atom), α-Np and O₂ molecules.", "The magnetic order is undecided, since the lowest states are too close to rank with confidence.", "The band gap is indirect, from Γ to M. Both edges of the gap belong to the majority spin. The least direct gap within one spin lies at M. r²SCAN puts the filled 5f levels of neptunium too high and the empty ones too low, so the real gap may be much wider than r²SCAN's, as it was by 1.5 to 2 eV in our tests of three dioxides."]}, "run_times": {"relaxation_and_ground_state": ["The learned potential PET-OMat, first guess at the structure, which DFT may not use (18 atoms): 10 s on 4 vCPUs (Intel Xeon).", "r²SCAN single point, 4 runs (18 atoms): from 13 s (32 k-points, light settings) to 46 s (48 k-points, spin-polarised) on 4 vCPUs (Intel Xeon), summing to 2.1 min.", "r²SCAN single point, 12 runs (spin-polarised): from 7 s to 75 s (both of those: 36 atoms, 16 k-points, light settings) on 16 vCPUs, summing to 5.8 min.", "r²SCAN relaxation (18 atoms, 48 k-points, spin-polarised, 5 steps): 51 s on 16 vCPUs (Intel Xeon).", "r²SCAN single point with band energies, 2 runs (18 atoms, 196 k-points, spin-polarised): 30 s (bands at 51 k-points) and 41 s (bands at 33 k-points) on 16 vCPUs (Intel Xeon).", "r²SCAN single point with band energies (18 atoms, 32 k-points, bands at 12 k-points, spin-polarised): 47 s on 4 vCPUs (Intel Xeon).", "r²SCAN+SOC single point with band energies, 2 runs (18 atoms, 32 k-points): 30 s (bands at 12 k-points) and 6.2 min (with a search for the band edges over many further k-points) on 16 vCPUs.", "Together these used 4.1 vCPU-hours."]}}